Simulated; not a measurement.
{"formula": "Ag2PdO2", "space_group": "Immm", "property": "relaxed structure and ground state", "method": {"name": "optB86b-vdW", "program": "VASP 6.6.1", "in_general": "The crystal is relaxed with density functional theory in VASP, a plane-wave PAW code, using optB86b-vdW, a nonlocal van der Waals functional, with spin. DFT starts from a learned potential's guess (PET-MAD or PET-OMat) where that lies near the starting structure, and from the starting structure too where the guess goes far. A few collinear magnetic orders are tried wherever a moment survives, and the relaxation keeps the starting symmetry unless such an order lowers it. All this is at 0 K, for perfectly ordered crystals, without zero-point energy, spin–orbit coupling or a Hubbard U. VASP gives the energies, forces and stresses, and our own optimiser moves the atoms and the cell, with the stress corrected for the finite cutoff."}, "structure": {"cell": {"a": 3.005, "b": 4.553, "c": 9.968}, "sites": [["Ag", "4i", 0, 0, 0.3595], ["Pd", "2a", 0, 0, 0], ["O", "4j", 0.5, 0, 0.1403]], "relaxed_in": "optB86b-vdW", "starting_structure": "a measured one from the Crystallography Open Database", "before_relaxation": {"space_group": "Immm", "cell": {"a": 3.008, "b": 4.555, "c": 9.898}, "sites": [["Ag", "4i", 0, 0, 0.3576], ["Pd", "2a", 0, 0, 0], ["O", "4j", 0.5, 0, 0.1373]]}}, "values": {"volume_Å3_per_atom": 13.63, "density_g_per_cm3": 8.63, "formation_energy_eV_per_atom": -0.282, "band_gap_eV": 0.0, "magnetic_order": "none"}, "measured": ["Measured at an unlisted temperature: a = 3.008 Å, b = 4.555 Å and c = 9.898 Å (Schreyer and Jansen, Solid State Sciences, 2001; COD 1509691). The relaxed volume is 0.6% larger. In the measured cell, the relaxed fractional coordinates put every atom within 0.03 Å of its measured place."], "notes_on_the_results": {"notes": ["Relaxed Ag₂PdO₂: space group Immm, 5 atoms in the primitive cell, 13.63 Å³ per atom, 8.63 g/cm³", "Neighbours: Ag has 4 O (2 at 2.28 and 2 at 2.65 Å, the nearest two 180° apart), 3 Ag (1 at 2.80 and 2 at 3.00 Å) and 4 Pd at 3.07 Å. Pd has 4 O at 2.05 Å, 2 Pd at 3.00 Å and 8 Ag at 3.07 Å. O has 2 Pd at 2.05 Å (94° apart) and 4 Ag (2 at 2.28 and 2 at 2.65 Å).", "Formation energy: −0.282 eV per atom, from fcc Ag (space group Fm-3m), fcc Pd (space group Fm-3m, ferromagnetic in optB86b-vdW, unlike the real metal) and O₂ molecules.", "Magnetism: no moments. No lower state came from starting with parallel spins.", "Band gap (optB86b-vdW): none, or under 0.05 eV, as the valence and conduction bands touch or nearly do. They are at most 0.02 eV apart, and the search goes no further. The density of states at the Fermi level, averaged over about 0.1 eV, is 0.04 per eV per atom."]}, "run_times": {"this_calculation": ["VASP, optB86b-vdW single point, 3 runs (5 atoms, light settings): from 25 s (432 k-points) to 58 s (432 k-points, spin-polarised) on 16 vCPUs, summing to 2.0 min.", "The learned potential PET-OMat, finite-difference Hessian to precondition DFT's relaxation, 2 runs (5 atoms): 8 s each on 4 vCPUs (AMD EPYC).", "VASP, optB86b-vdW relaxation, 2 runs (5 atoms): 2.3 min (648 k-points, 3 steps) and 3.1 min (320 k-points, 4 steps) on 16 vCPUs.", "VASP, optB86b-vdW single point with band energies (5 atoms, 648 k-points, bands at 1,175 k-points): 2.6 min on 16 vCPUs (AMD EPYC).", "Together these used 2.7 vCPU-hours."]}}